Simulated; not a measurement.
{"formula": "K5Pr4Si4O16F", "space_group": "I-4", "property": "Raman spectrum", "method": {"name": "harmonic modes at Γ, from force constants, Born charges and Raman tensors by perturbation theory in r²SCAN, with Placzek's formula for a powder's areas at 532 nm and 300 K, off resonance", "program": "Our DFT code, with our own scripts for the modes, their symmetries and their areas", "known_error": "In our tests on 40 insulators, half of 110 measured Raman lines were met within 1.4%, and nine in ten within 7%; the line of largest area was the one that is measured strongest in 8 of 10 crystals (whose spectra we took from memory), and no efficiency was set against a measured one."}, "notes": ["Strongest means of largest area. Widths aren't calculated, and a narrow line may stand taller.", "Only a few kinds of bond are examined in naming a mode's motion, so it may also stretch others.", "Our tests of these vibrations against measurement had no crystal with a partly filled 4f shell in the core.", "Stability away from Γ wasn't calculated.", "The remaining notes are on the crystal's structure and ground state.", "Pr is calculated as trivalent, with its 4f electrons held in the core, so their moment and levels are left out. Its PAW file is pslibrary's, regenerated with an added f projector that was set by agreement with VASP.", "Pr's filled 4f level can really lie above the anions' bands, and narrow the gap greatly.", "The gap in r²SCAN is usually too narrow, unless a real 4f level lies inside it."], "caution": "Some of these results are doubtful; see the notes after them.", "values": {"lines_allowed_by_symmetry": 65, "strongest_line_cm-1": 843, "strongest_line_percent_of_area": 16, "strongest_line_efficiency_1e-9_per_cm_per_sr": 25, "total_efficiency_1e-9_per_cm_per_sr": 160, "lines": [{"frequency_cm-1": 93, "symmetry": "A", "area_percent_of_strongest": 10, "kinetic_energy_and_motion": "Pr 80%"}, {"frequency_cm-1": 96, "symmetry": "E", "area_percent_of_strongest": 20, "kinetic_energy_and_motion": "Pr 83%"}, {"frequency_cm-1": 100, "symmetry": "B", "area_percent_of_strongest": 4, "kinetic_energy_and_motion": "Pr 71%, O 19%"}, {"frequency_cm-1": 112, "symmetry": "A", "area_percent_of_strongest": 6, "kinetic_energy_and_motion": "Pr 81%"}, {"frequency_cm-1": 117, "symmetry": "E", "area_percent_of_strongest": "<1", "kinetic_energy_and_motion": "K 41%, Pr 39%"}, {"frequency_cm-1": 124, "symmetry": "B", "area_percent_of_strongest": "<1", "kinetic_energy_and_motion": "K 73%, Pr 21%"}, {"frequency_cm-1": 126, "symmetry": "E", "area_percent_of_strongest": 3, "kinetic_energy_and_motion": "K 72%"}, {"frequency_cm-1": 129, "symmetry": "A", "area_percent_of_strongest": 16, "kinetic_energy_and_motion": "O 58%, K 25%"}, {"frequency_cm-1": 137, "symmetry": "A", "area_percent_of_strongest": 5, "kinetic_energy_and_motion": "K 86%"}, {"frequency_cm-1": 143, "symmetry": "B", "area_percent_of_strongest": 2, "kinetic_energy_and_motion": "K 58%, Pr 37%"}, {"frequency_cm-1": 144, "symmetry": "E", "area_percent_of_strongest": "<1", "kinetic_energy_and_motion": "K 60%, Pr 20%"}, {"frequency_cm-1": 145, "symmetry": "B", "area_percent_of_strongest": 1, "kinetic_energy_and_motion": "K 46%, O 45%"}, {"frequency_cm-1": 156, "symmetry": "B", "area_percent_of_strongest": "<1", "kinetic_energy_and_motion": "K 80%"}, {"frequency_cm-1": 158, "symmetry": "E", "area_percent_of_strongest": "<1", "kinetic_energy_and_motion": "K 71%"}, {"frequency_cm-1": 159, "symmetry": "A", "area_percent_of_strongest": 2, "kinetic_energy_and_motion": "Pr 52%, O 23%, K 20%"}, {"frequency_cm-1": 164, "symmetry": "A", "area_percent_of_strongest": 1, "kinetic_energy_and_motion": "K 41%, Pr 36%, O 21%"}, {"frequency_cm-1": 168, "symmetry": "E", "area_percent_of_strongest": "<1", "kinetic_energy_and_motion": "K 75%"}, {"frequency_cm-1": 172, "symmetry": "B", "area_percent_of_strongest": 2, "kinetic_energy_and_motion": "O 44%, K 38%"}, {"frequency_cm-1": 180, "symmetry": "A", "area_percent_of_strongest": "<1", "kinetic_energy_and_motion": "O 64%, K 27%; turns SiO₄ groups"}, {"frequency_cm-1": 185, "symmetry": "B", "area_percent_of_strongest": "<1", "kinetic_energy_and_motion": "O 59%, F 23%"}, {"frequency_cm-1": 189, "symmetry": "E", "area_percent_of_strongest": 1, "kinetic_energy_and_motion": "O 79%; turns SiO₄ groups"}, {"frequency_cm-1": 196, "symmetry": "A", "area_percent_of_strongest": 7, "kinetic_energy_and_motion": "K 49%, O 38%"}, {"frequency_cm-1": 197, "symmetry": "B", "area_percent_of_strongest": 4, "kinetic_energy_and_motion": "K 52%, Pr 22%, O 20%"}, {"frequency_cm-1": 199, "symmetry": "E", "area_percent_of_strongest": 1, "kinetic_energy_and_motion": "O 37%, Pr 31%, K 17%"}, {"frequency_cm-1": 215, "symmetry": "E", "area_percent_of_strongest": 3, "kinetic_energy_and_motion": "O 60%, K 20%; stretches Pr–O"}, {"frequency_cm-1": 216, "symmetry": "B", "area_percent_of_strongest": 9, "kinetic_energy_and_motion": "Pr 47%, O 34%"}, {"frequency_cm-1": 217, "symmetry": "A", "area_percent_of_strongest": 28, "kinetic_energy_and_motion": "O 55%, Si 23%, K 20%; shifts SiO₄ groups"}, {"frequency_cm-1": 225, "symmetry": "E", "area_percent_of_strongest": 5, "kinetic_energy_and_motion": "O 64%, Si 15%; shifts SiO₄ groups"}, {"frequency_cm-1": 228, "symmetry": "A", "area_percent_of_strongest": 7, "kinetic_energy_and_motion": "O 71%"}, {"frequency_cm-1": 231, "symmetry": "B", "area_percent_of_strongest": 8, "kinetic_energy_and_motion": "O 81%; turns SiO₄ groups"}, {"frequency_cm-1": 242, "symmetry": "E", "area_percent_of_strongest": 5, "kinetic_energy_and_motion": "O 58%, Si 20%"}, {"frequency_cm-1": 242, "symmetry": "B", "area_percent_of_strongest": 1, "kinetic_energy_and_motion": "O 46%, F 40%"}, {"frequency_cm-1": 248, "symmetry": "A", "area_percent_of_strongest": 53, "kinetic_energy_and_motion": "O 54%, Si 19%, Pr 18%; shifts SiO₄ groups"}, {"frequency_cm-1": 251, "symmetry": "A", "area_percent_of_strongest": 6, "kinetic_energy_and_motion": "O 92%; turns SiO₄ groups"}, {"frequency_cm-1": 255, "symmetry": "B", "area_percent_of_strongest": 5, "kinetic_energy_and_motion": "O 69%, F 18%"}, {"frequency_cm-1": 258, "symmetry": "E", "area_percent_of_strongest": 86, "kinetic_energy_and_motion": "O 85%; turns SiO₄ groups"}, {"frequency_cm-1": 271, "symmetry": "E", "area_percent_of_strongest": 15, "kinetic_energy_and_motion": "O 51%, F 26%"}, {"frequency_cm-1": 283, "symmetry": "B", "area_percent_of_strongest": 1, "kinetic_energy_and_motion": "O 57%, Si 35%; shifts SiO₄ groups"}, {"frequency_cm-1": 360, "symmetry": "B", "area_percent_of_strongest": 1, "kinetic_energy_and_motion": "O 98%; bends SiO₄ groups"}, {"frequency_cm-1": 366, "symmetry": "A", "area_percent_of_strongest": 1, "kinetic_energy_and_motion": "O 99%; bends SiO₄ groups"}, {"frequency_cm-1": 370, "symmetry": "E", "area_percent_of_strongest": 51, "kinetic_energy_and_motion": "O 99%; bends SiO₄ groups"}, {"frequency_cm-1": 401, "symmetry": "A", "area_percent_of_strongest": 12, "kinetic_energy_and_motion": "O 97%; bends SiO₄ groups"}, {"frequency_cm-1": 406, "symmetry": "B", "area_percent_of_strongest": 26, "kinetic_energy_and_motion": "O 97%; bends SiO₄ groups"}, {"frequency_cm-1": 433, "symmetry": "E", "area_percent_of_strongest": "<1", "kinetic_energy_and_motion": "O 91%; bends SiO₄ groups"}, {"frequency_cm-1": 485, "symmetry": "B", "area_percent_of_strongest": 5, "kinetic_energy_and_motion": "O 71%, Si 29%; bends SiO₄ groups"}, {"frequency_cm-1": 490, "symmetry": "A", "area_percent_of_strongest": "<1", "kinetic_energy_and_motion": "O 73%, Si 27%; bends SiO₄ groups"}, {"frequency_cm-1": 496, "symmetry": "E", "area_percent_of_strongest": 4, "kinetic_energy_and_motion": "O 74%, Si 25%; bends SiO₄ groups"}, {"frequency_cm-1": 510, "symmetry": "B", "area_percent_of_strongest": 6, "kinetic_energy_and_motion": "O 69%, Si 30%; bends SiO₄ groups"}, {"frequency_cm-1": 513, "symmetry": "A", "area_percent_of_strongest": 3, "kinetic_energy_and_motion": "O 78%, Si 21%; bends SiO₄ groups"}, {"frequency_cm-1": 520, "symmetry": "E", "area_percent_of_strongest": 7, "kinetic_energy_and_motion": "O 73%, Si 26%; bends SiO₄ groups"}, {"frequency_cm-1": 538, "symmetry": "A", "area_percent_of_strongest": 20, "kinetic_energy_and_motion": "O 76%, Si 23%; bends SiO₄ groups"}, {"frequency_cm-1": 539, "symmetry": "E", "area_percent_of_strongest": 2, "kinetic_energy_and_motion": "O 83%, Si 15%; bends SiO₄ groups"}, {"frequency_cm-1": 554, "symmetry": "B", "area_percent_of_strongest": 3, "kinetic_energy_and_motion": "O 88%; bends SiO₄ groups"}, {"frequency_cm-1": 843, "symmetry": "A", "area_percent_of_strongest": 100, "kinetic_energy_and_motion": "O 98%; stretches Si–O symmetrically"}, {"frequency_cm-1": 844, "symmetry": "E", "area_percent_of_strongest": "<1", "kinetic_energy_and_motion": "O 96%; stretches Si–O symmetrically"}, {"frequency_cm-1": 844, "symmetry": "B", "area_percent_of_strongest": "<1", "kinetic_energy_and_motion": "O 97%; stretches Si–O symmetrically"}, {"frequency_cm-1": 880, "symmetry": "E", "area_percent_of_strongest": 20, "kinetic_energy_and_motion": "O 58%, Si 42%; stretches Si–O antisymmetrically"}, {"frequency_cm-1": 882, "symmetry": "A", "area_percent_of_strongest": 3, "kinetic_energy_and_motion": "O 57%, Si 43%; stretches Si–O antisymmetrically"}, {"frequency_cm-1": 884, "symmetry": "B", "area_percent_of_strongest": 5, "kinetic_energy_and_motion": "O 56%, Si 44%; stretches Si–O antisymmetrically"}, {"frequency_cm-1": 902, "symmetry": "A", "area_percent_of_strongest": 9, "kinetic_energy_and_motion": "O 55%, Si 45%; stretches Si–O antisymmetrically"}, {"frequency_cm-1": 902, "symmetry": "B", "area_percent_of_strongest": 2, "kinetic_energy_and_motion": "O 56%, Si 44%; stretches Si–O antisymmetrically"}, {"frequency_cm-1": 908, "symmetry": "E", "area_percent_of_strongest": 7, "kinetic_energy_and_motion": "O 58%, Si 42%; stretches Si–O antisymmetrically"}, {"frequency_cm-1": 934, "symmetry": "A", "area_percent_of_strongest": 5, "kinetic_energy_and_motion": "O 56%, Si 44%; stretches Si–O antisymmetrically"}, {"frequency_cm-1": 934, "symmetry": "E", "area_percent_of_strongest": 4, "kinetic_energy_and_motion": "O 56%, Si 44%; stretches Si–O antisymmetrically"}, {"frequency_cm-1": 944, "symmetry": "B", "area_percent_of_strongest": 17, "kinetic_energy_and_motion": "O 56%, Si 43%; stretches Si–O antisymmetrically"}], "optical_modes_by_where_symmetry_allows_them": {"Raman": "21A", "Raman and infrared": "22B + 22E"}, "mean_electronic_permittivity": 3.08}, "structure": {"cell": {"a": 12.409, "c": 5.521}, "sites": [["K", "2a", 0, 0, 0], ["K", "8g", 0.0924, 0.3975, 0.5003], ["Pr", "8g", 0.1177, 0.8156, 0.4827], ["Si", "8g", 0.1042, 0.2453, 0.991], ["O", "8g", 0.0357, 0.2057, 0.7539], ["O", "8g", 0.0507, 0.1973, 0.2389], ["O", "8g", 0.116, 0.3764, 0.0046], ["O", "8g", 0.1997, 0.7737, 0.0538], ["F", "2b", 0, 0, 0.5]], "relaxed_in": "r²SCAN", "starting_structure": "a calculated one from the Materials Project"}, "ground_state": {"method": "r²SCAN", "program": "our DFT code", "energy_above_hull_meV_per_atom": 0, "magnetic_order_without_4f_moments": "none"}, "notes_on_the_results": {"notes": ["The line at 258 cm⁻¹ is 86% as strong as the strongest, so a small error could make them change places.", "In the vibration at 843 cm⁻¹, with the largest move of an atom taken as 0.1 Å, the first-order changes of length include +0.06 to +0.11 Å for Si–O (1.63 to 1.64 Å long), −0.08 to 0.00 Å for Pr–O (2.44 to 2.63 Å long, and changing most at 2.49) and −0.10 to +0.01 Å for K–O (2.57 to 2.92 Å long, and changing most at 2.57).", "For the three strongest lines, the sites with at least 15% of the kinetic energy are: O4 (28%), O2 (27%), O3 (26%) and O1 (17%) in the A line at 843 cm⁻¹; O4 (41%) and O1 (26%) in the E line at 258 cm⁻¹; O4 (20%), Si (19%), Pr (18%) and O2 (16%) in the A line at 248 cm⁻¹. An element's sites are numbered in the structure's order.", "Polar modes are given at their transverse frequencies, with only the Raman area that is scattered within about 15 cm⁻¹ of those. Their longitudinal and oblique waves scatter at other frequencies, up to 988 cm⁻¹, and are left out of the lines, the total and the shares."]}, "run_times": {"this_property": ["Our DFT code, r²SCAN DFPT Γ-point phonons, permittivity and Born charges with their ground state (30 atoms, 24 k-points): 18 min on 16 vCPUs (AMD EPYC).", "Our DFT code, r²SCAN DFPT Raman tensors and χ⁽²⁾ with their ground state (30 atoms, 3×3×3 k-mesh, 4×4×4 k-mesh for the field's response in a reduced basis): 11 min on 16 vCPUs (AMD EPYC).", "Together these used 7.6 vCPU-hours."]}}